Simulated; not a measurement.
{"formula": "La2Pt3CuZn4", "space_group": "P-4m2", "property": "electric field gradients and quadrupole couplings", "method": {"name": "r²SCAN", "program": "dft", "known_error": "These runs use's own PAW data, which differ from the ground state's."}, "notes": ["The gradients are for atoms at rest. Vzz is the tensor's principal value of largest size. A coupling is the size of eQVzz/h, for the isotope's tabulated quadrupole moment Q (Stone, IAEA, INDC(NDS)-0833, 2021). A site's number counts its element's sites in the structure's order.", "Spin–orbit coupling is left out, which can move the gradients at and beside Pt. In our tests it moved some heavy elements' by next to nothing, and Bi's in Bi₂Se₃ by over half.", "At La, Cu, Zn1, Zn2 and Zn3, a coarser mesh of k-points may change the gradient by up to a quarter, or by 0.04 × 10²¹ V/m² where it is small."], "caution": "Some of these results are doubtful; see the notes after them.", "values": {"sites": {"La": {"Vzz_1e21_V_per_m2": 3.77, "asymmetry": 0.81, "isotope": "139La", "quadrupole_coupling_size_MHz": 18.8, "highest_NQR_line_MHz": 3.74}, "Pt1": {"Vzz_1e21_V_per_m2": 2.86, "asymmetry": 0.0, "Vzz_axis": "along c"}, "Pt2": {"Vzz_1e21_V_per_m2": -17.0, "asymmetry": 0.12, "Vzz_axis": "along c (towards a neighbouring Zn)"}, "Cu": {"Vzz_1e21_V_per_m2": 3.0, "asymmetry": 0.0, "isotope": "63Cu", "quadrupole_coupling_size_MHz": 16.0, "highest_NQR_line_MHz": 7.99}, "Zn1": {"Vzz_1e21_V_per_m2": -0.52, "asymmetry": 0.0, "isotope": "67Zn", "quadrupole_coupling_size_MHz": 1.54, "highest_NQR_line_MHz": 0.461}, "Zn2": {"Vzz_1e21_V_per_m2": -1.07, "asymmetry": 0.0, "isotope": "67Zn", "quadrupole_coupling_size_MHz": 3.15, "highest_NQR_line_MHz": 0.946}, "Zn3": {"Vzz_1e21_V_per_m2": 4.87, "asymmetry": 0.7, "isotope": "67Zn", "quadrupole_coupling_size_MHz": 14.4, "highest_NQR_line_MHz": 4.0}}}, "structure": {"cell": {"a": 4.188, "c": 10.84}, "sites": [["La", "2g", 0, 0.5, 0.2474], ["Pt", "1a", 0, 0, 0], ["Pt", "2g", 0, 0.5, 0.6401], ["Cu", "1b", 0.5, 0.5, 0], ["Zn", "1c", 0.5, 0.5, 0.5], ["Zn", "1d", 0, 0, 0.5], ["Zn", "2g", 0, 0.5, 0.8752]], "relaxed_in": "r²SCAN", "starting_structure": "a calculated one from the Alexandria database"}, "ground_state": {"method": "r²SCAN", "program": "dft", "energy_above_hull_meV_per_atom": 52, "magnetic_order": "none"}, "notes_on_the_results": {"notes": ["At Pt1, a coarser mesh of k-points changes the gradient by 10%.", "By Löwdin's projections in the DFT code, Pt1's d orbitals hold 9.27 electrons, and dxy + dx²−y² − (dxz + dyz)/2 − dz² is −0.01, with z along the axis of Vzz; Pt2's d orbitals hold 9.25 electrons, and dxy + dx²−y² − (dxz + dyz)/2 − dz² is −0.02, with z along the axis of Vzz. These counts move charge from anions to cations, so they compare only between sites with like neighbours, and to about 0.03 electron. A positive imbalance makes Vzz more positive, but uneven p orbitals, which aren't counted, often outweigh it.", "The gradient at Pt1 and Pt2 is what is left of large parts that cancel.", "We haven't compared a gradient at Pt1 and Pt2 with measurement, so the known error doesn't cover it.", "Where the asymmetry is near 1, Vzz's sign and axis say little."]}, "run_times": {"this_property": ["r²SCAN single point with electric field gradients (10 atoms, 2,000 k-points): 1.9 min on 4 vCPUs (Intel Xeon).", "r²SCAN single point with electric field gradients on a coarser k-mesh as a check (10 atoms, 968 k-points): 82 s on 4 vCPUs (Intel Xeon).", "r²SCAN single point (10 atoms, 432 k-points): 42 s on 4 vCPUs (AMD EPYC).", "Together these used 16 vCPU-minutes."]}}